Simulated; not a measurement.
{"material": "amorphous Sn₄₆In₃₂Zn₂₂ oxide", "family": "amorphous oxide semiconductors", "design": {"base": "Sn", "second": "In", "second_percent": 32, "third": "Zn", "third_percent": 22, "fourth": null, "fourth_percent": 0}, "nominal_atomic_percent": {"In": 12.21, "O": 61.83, "Sn": 17.56, "Zn": 8.4}, "method": "One cell of this glass, which learned potentials quenched from the melt and DFT then relaxed. One cell's values scatter about the glass's. Springs kept the hot anions from pairing. So fast a quench leaves more disorder than a real glass has, and the composition may really crystallise or unmix. VASP then calculated the cells in r²SCAN+rVV10 at one k-point, without spin. A cell counts as relaxed if no force is over 0.15 eV/Å. A learned potential proposes how the ions follow a strain or a field, and directions in which it slides are pinned. That can leave one cell's modulus a fifth too high. The moduli are Voigt's averages, an upper bound. Neighbours are counted within 1.32 times the cation's usual distance to its three nearest anions, and their means are over the cations. The mean bond length averages each kind of bond's median. The formation energy is from the elements' crystals and molecules, whose runs had their own cutoff and k-meshes, with no correction. The electrons' responses are plain r²SCAN's. The spectrum is of independent electrons on a finer mesh, with the empty bands raised by HSE06's shift. Tauc's line is fitted where α is 30,000 to 200,000 per cm, and no gap is given where it ends well below the cells' lowest transitions. The index is at 633 nm, from ε∞ in a finite field, with that spectrum's dispersion.", "check_against_measurements": {"summary": "Against measurements on dense films and bulk glasses of oxides and oxynitrides, this method's mean error, and its root-mean-square error in a change, were: density 1% low and 5% (45 cases); Young's modulus 18% low and 21% (29 cases); index 1% high and 3% (34 cases); dielectric constant κ 3% low and 37% (76 cases); Tauc gap 13% low and 23% (31 cases, and 1 with no value). Over amorphous materials of all sorts, they were 1% high and 2% for 50 bond lengths, and 1% high and 13% for 53 coordination numbers. No formation energy or thermal conductivity was compared.", "properties": {"density": {"bar": "met", "least_change_taken_as_resolved": "12%"}, "Young's modulus": {"bar": "missed, with an error in a change of 21% (23% among films), against a bar of 11% and 64% for predicting no change", "least_change_taken_as_resolved": "26%"}, "refractive index": {"bar": "missed, with an error in a change of 4.1% among films, against a bar of 3.5% and 19% for predicting no change", "least_change_taken_as_resolved": "7%"}, "dielectric constant κ": {"bar": "missed, with an error in a change of 37% (45% among films), against a bar of 15% and 90% for predicting no change", "least_change_taken_as_resolved": "57%"}, "mean bond length": {"bar": "missed, with an error in a change of 2.7% among films, against a bar of 2% and 22% for predicting no change", "least_change_taken_as_resolved": "4%"}, "mean coordination number": {"bar": "missed, with an error in a change of 13% (15% among films), against a bar of 10% and 69% for predicting no change", "least_change_taken_as_resolved": "17%"}}}, "atoms_in_the_cell": {"In": 12, "O": 60, "Sn": 17, "Zn": 8}, "density_g_per_cm3": 6.53, "youngs_modulus_gpa": 112.519, "mean_coordination": 5.595, "mean_bond_length_angstrom": 2.095, "formation_energy_ev_per_atom": -1.731, "bulk_modulus_gpa": 116.691, "shear_modulus_gpa": 42.007, "failures": [], "structure_from_the_learned_potential": {"cubic_cell_side_angstrom": 10.75, "positions_angstrom": {"In": [[0.254, 2.213, 10.187], [4.198, 1.526, 5.653], [5.474, 6.271, 1.038], [6.878, 6.706, 4.058], [2.805, 8.137, 9.976], [6.448, 0.737, 8.098], [9.552, 2.23, 7.234], [0.816, 7.318, 4.8], [6.637, 4.012, 6.335], [1.492, 3.629, 4.319], [0.174, 9.616, 7.541], [6.072, 8.033, 8.747]], "O": [[0.119, 3.587, 8.663], [4.668, 10.223, 6.83], [8.491, 1.125, 8.7], [2.262, 9.367, 8.219], [7.47, 8.766, 4.259], [4.405, 8.497, 4.818], [2.399, 2.341, 9.793], [10.413, 3.292, 3.199], [2.507, 1.56, 4.261], [2.942, 3.962, 2.718], [5.63, 2.996, 4.622], [1.342, 6.916, 9.204], [1.55, 9.486, 5.661], [4.768, 8.785, 10.159], [10.021, 0.224, 6.121], [0.557, 0.698, 8.702], [5.444, 0.383, 4.258], [7.797, 3.835, 10.719], [4.793, 3.494, 10.722], [5.396, 5.587, 5.401], [8.358, 2.889, 5.273], [3.786, 1.343, 1.633], [9.952, 8.237, 6.089], [2.402, 6.893, 6.148], [9.491, 1.211, 0.488], [5.023, 9.415, 2.071], [6.46, 0.833, 0.823], [0.473, 2.686, 5.981], [8.545, 5.753, 2.974], [9.882, 9.05, 9.228], [10.517, 6.754, 0.79], [3.258, 4.16, 5.408], [2.174, 9.365, 2.709], [7.821, 2.553, 2.62], [8.617, 9.344, 1.098], [7.28, 0.382, 6.084], [8.812, 6.384, 8.574], [2.971, 4.434, 8.138], [3.422, 7.001, 0.971], [7.055, 7.475, 1.965], [4.633, 0.844, 9.357], [4.925, 6.508, 3.113], [10.105, 8.236, 3.428], [2.109, 6.75, 3.267], [2.624, 1.37, 7.052], [6.989, 9.836, 9.296], [0.178, 0.335, 3.472], [0.229, 5.287, 4.899], [5.417, 2.37, 7.237], [6.553, 6.479, 10.084], [5.685, 4.939, 8.031], [4.224, 7.413, 7.837], [8.373, 0.237, 3.418], [1.653, 4.529, 0.399], [2.636, 10.238, 10.749], [1.126, 1.914, 1.454], [6.835, 8.148, 6.807], [8.085, 3.658, 7.772], [5.792, 4.4, 2.175], [8.023, 5.633, 5.555]], "Sn": [[8.713, 10.399, 10.111], [9.717, 1.577, 2.433], [9.458, 9.719, 4.617], [4.701, 10.575, 0.405], [2.115, 0.514, 2.54], [7.522, 4.97, 9.148], [3.636, 8.083, 2.88], [4.526, 4.551, 3.792], [6.499, 2.85, 1.052], [9.074, 7.448, 1.873], [3.225, 8.728, 6.523], [6.069, 9.554, 5.508], [2.63, 0.516, 8.924], [3.879, 5.665, 6.843], [9.256, 4.506, 4.33], [2.96, 3.078, 0.859], [7.092, 1.566, 4.319]], "Zn": [[1.575, 6.093, 1.523], [6.961, 9.544, 2.202], [10.229, 7.174, 9.642], [1.393, 5.035, 9.295], [1.701, 3.107, 7.433], [4.545, 3.303, 8.789], [1.149, 0.777, 5.525], [8.525, 7.123, 6.816]]}}, "structure_relaxed_by_dft": {"cubic_cell_side_angstrom": 10.746, "positions_angstrom": {"In": [[0.254, 2.232, 10.181], [4.189, 1.533, 5.642], [5.472, 6.264, 1.037], [6.881, 6.704, 4.056], [2.802, 8.139, 9.975], [6.441, 0.732, 8.094], [9.546, 2.23, 7.233], [0.818, 7.31, 4.808], [6.629, 4.003, 6.331], [1.493, 3.629, 4.317], [0.169, 9.619, 7.546], [6.072, 8.026, 8.745]], "O": [[0.114, 3.593, 8.648], [4.672, 10.215, 6.836], [8.478, 1.133, 8.703], [2.263, 9.368, 8.219], [7.478, 8.761, 4.257], [4.396, 8.502, 4.813], [2.411, 2.349, 9.783], [10.408, 3.287, 3.199], [2.511, 1.552, 4.252], [2.943, 3.962, 2.718], [5.621, 2.991, 4.609], [1.338, 6.931, 9.185], [1.551, 9.478, 5.657], [4.765, 8.784, 10.154], [10.013, 0.225, 6.126], [0.557, 0.71, 8.703], [5.442, 0.376, 4.249], [7.794, 3.819, 10.701], [4.791, 3.503, 10.722], [5.394, 5.587, 5.401], [8.356, 2.878, 5.268], [3.798, 1.347, 1.632], [9.955, 8.233, 6.096], [2.411, 6.886, 6.146], [9.494, 1.215, 0.491], [5.02, 9.408, 2.07], [6.476, 0.833, 0.797], [0.466, 2.686, 5.971], [8.561, 5.746, 2.974], [9.878, 9.064, 9.237], [10.511, 6.74, 0.786], [3.258, 4.148, 5.412], [2.177, 9.359, 2.713], [7.813, 2.547, 2.612], [8.626, 9.349, 1.113], [7.272, 0.387, 6.081], [8.805, 6.387, 8.571], [2.961, 4.436, 8.139], [3.417, 6.997, 0.969], [7.053, 7.459, 1.96], [4.634, 0.846, 9.353], [4.922, 6.504, 3.116], [10.107, 8.227, 3.429], [2.107, 6.737, 3.273], [2.626, 1.368, 7.044], [6.987, 9.824, 9.288], [0.182, 0.325, 3.459], [0.232, 5.284, 4.913], [5.41, 2.368, 7.228], [6.545, 6.469, 10.079], [5.674, 4.935, 8.027], [4.224, 7.411, 7.84], [8.377, 0.241, 3.426], [1.641, 4.524, 0.396], [2.63, 10.242, 0.007], [1.138, 1.916, 1.447], [6.828, 8.136, 6.795], [8.085, 3.663, 7.762], [5.795, 4.395, 2.183], [8.016, 5.623, 5.555]], "Sn": [[8.697, 10.406, 10.121], [9.711, 1.574, 2.434], [9.465, 9.714, 4.615], [4.706, 10.57, 0.406], [2.119, 0.512, 2.528], [7.515, 4.969, 9.137], [3.632, 8.073, 2.878], [4.522, 4.556, 3.796], [6.493, 2.849, 1.05], [9.075, 7.447, 1.875], [3.227, 8.725, 6.526], [6.065, 9.547, 5.503], [2.628, 0.522, 8.921], [3.885, 5.661, 6.851], [9.257, 4.502, 4.34], [2.958, 3.083, 0.861], [7.087, 1.564, 4.315]], "Zn": [[1.565, 6.093, 1.52], [6.961, 9.537, 2.212], [10.22, 7.186, 9.639], [1.386, 5.047, 9.287], [1.698, 3.106, 7.425], [4.522, 3.28, 8.789], [1.145, 0.779, 5.521], [8.528, 7.116, 6.804]]}}, "run_times": ["melt and quench on the learned potential PET-MAD-S 1.6 (with VASP's single points, to correct its pressure), 6 runs (97 to 102 atoms): 3,340 to 5,720 s each on 16 vCPUs (AMD EPYC, Intel Xeon).", "r²SCAN+rVV10 relaxation in VASP, 6 runs (97 to 102 atoms): 758 to 7,203 s each on 16 vCPUs (AMD EPYC, Intel Xeon).", "r²SCAN response to a field in VASP, 4 runs (97 to 102 atoms): 2,093 to 3,298 s each on 16 vCPUs (AMD EPYC).", "r²SCAN+rVV10 force constants in VASP, 4 runs (97 to 102 atoms): 1,466 to 2,596 s each on 16 vCPUs (AMD EPYC, Intel Xeon).", "r²SCAN+rVV10 elastic constants in VASP, 6 runs (97 to 102 atoms): 2,503 to 3,226 s each on 16 vCPUs (AMD EPYC, Intel Xeon).", "HSE06 levels in VASP, 4 runs (97 to 102 atoms): 281 to 347 s each on 16 vCPUs (AMD EPYC, Intel Xeon).", "r²SCAN optical spectrum in VASP, 4 runs (97 to 102 atoms): 1,434 to 3,439 s each on 16 vCPUs (AMD EPYC, Intel Xeon)."]}